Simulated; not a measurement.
{"formula": "Ru2Sn13", "space_group": "P-1", "property": "orbital make-up of the electronic states", "method": {"name": "r²SCAN, with Löwdin's projections of the states", "program": "our DFT code", "known_error": "In our tests on 61 crystals, our DFT code and VASP agreed within 0.05 eV on a centre and 1 point on a share nine times in ten, but another choice of orbitals often changes a share by 10 to 60% of itself, and typically moves a centre by 0.1 eV, or by 0.3 for an early metal's d and 0.7 for a metal's p."}, "notes": ["Our DFT code projects the states on free atoms' orbitals, made orthogonal by Löwdin's method, and our own script averages over energy, so counts and shares are approximate.", "A shell's centre is the mean energy of the middle 80% of its filled states, over all its element's atoms, and its marks are the means around their 10% and 90% points. Its count includes its share of the bonds, so a formally empty shell has one too.", "Energies are from the Fermi level, and states are counted down to −12 eV, or −17 for Sn 5s and Sn 5p. A shell may have gaps between its marks, so its centre is a mean and needn't be a level. Weight in a distant band can pull a mark far out, and the centre too.", "Densities of states are of both spins, and are converged to about 5%, except beside narrow peaks and in dips. Those at the Fermi level are averaged over about 0.1 eV, so beside a steep edge they take in its tail.", "The rest of the states lies in shells that aren't named, such as most elements' outer s, or in no orbital, as between the atoms. Most metals' empty p shells aren't projected on, so their neighbours' counts and shares take in part of that weight.", "These states are calculated without spin–orbit coupling, which would split Sn 5p.", "The remaining notes are on the crystal's structure and ground state.", "r²SCAN puts grey tin, the reference for Sn, about 0.1 eV per atom too far below white tin, the metal (against the real difference in Mehl et al., arXiv:2010.07168). So a metal's formation energy can be about 0.1 eV too high for each Sn atom, as our fit to measured intermetallics also finds, with a wide scatter. That changes its energy above the hull only where elemental Sn is a competing phase."], "values": {"filled_shells": {"Ru 4d": {"electrons_per_atom": 7.6, "centre_eV": -2.44, "lower_mark_eV": -4.8, "upper_mark_eV": -0.9}, "Sn 5s": {"electrons_per_atom": 1.5, "centre_eV": -7.1, "lower_mark_eV": -10.2, "upper_mark_eV": -2.2}, "Sn 5p": {"electrons_per_atom": 2.4, "centre_eV": -3.44, "lower_mark_eV": -8.4, "upper_mark_eV": -0.8}}, "states_at_the_fermi_level_per_eV_per_atom": 0.39, "mean_states_per_eV_per_atom_in_ranges_from_the_fermi_level": {"−1.5 to 0 eV": 0.52, "−0.3 to 0 eV": 0.42, "0 to 0.3 eV": 0.43, "0 to 1.5 eV": 0.51}, "shares_at_the_fermi_level_percent": {"Sn 5p": 62, "Ru 4d": 19, "Sn 5s": 16, "the rest": 3}, "states_at_the_fermi_level_per_eV_per_atom_of_its_element": {"Ru 4d": 0.56, "Sn 5s": 0.072, "Sn 5p": 0.28}}, "structure": {"cell": {"a": 6.983, "b": 7.346, "c": 8.044, "alpha": 74.4, "beta": 76.42, "gamma": 79.95}, "sites": [["Ru", "2i", 0.1858, 0.0718, 0.6732], ["Sn", "1a", 0, 0, 0], ["Sn", "2i", 0.0742, 0.17, 0.3478], ["Sn", "2i", 0.2117, 0.436, 0.6872], ["Sn", "2i", 0.1934, 0.7158, 0.2936], ["Sn", "2i", 0.2789, 0.4616, 0.0418], ["Sn", "2i", 0.4412, 0.8004, 0.516], ["Sn", "2i", 0.4512, 0.9006, 0.8839]], "relaxed_in": "r²SCAN", "starting_structure": "a calculated one from the Alexandria database"}, "ground_state": {"method": "r²SCAN", "program": "our DFT code", "energy_above_hull_meV_per_atom": 166, "magnetic_order": "none"}, "notes_on_the_results": {"notes": ["Within 1.5 eV of the Fermi level the density of states, per eV and atom and averaged over about 0.1 eV, is highest (0.73) at the lower end of that range. Within 1.5 eV of the Fermi level it is lowest (0.37) at −0.70 eV."]}, "run_times": {"this_property": ["Our DFT code, r²SCAN single point with density of states (15 atoms, 150 k-points, 900-point k-mesh for the density of states): 3.2 min on 16 vCPUs (Intel Xeon)."]}}